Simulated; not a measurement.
{"formula": "BaInF5", "space_group": "P2_12_12_1", "property": "electric field gradients and quadrupole couplings", "method": {"name": "r²SCAN", "program": "dft", "known_error": "In our tests on 74 crystals, 83 quadrupole couplings of various elements lay typically 10% from the measured ones, and within 25% four times in five, though small ones can be far off."}, "notes": ["The gradients are for atoms at rest. Vzz is the tensor's principal value of largest size. A coupling is the size of eQVzz/h, for the isotope's tabulated quadrupole moment Q (Stone, IAEA, INDC(NDS)-0833, 2021). A site's number counts its element's sites in the structure's order.", "Spin–orbit coupling is left out, which can move the gradients at and beside In. In our tests it moved some heavy elements' by next to nothing, and Bi's in Bi₂Se₃ by over half.", "The remaining notes are on the crystal's structure and ground state.", "The gap of a halide in r²SCAN is typically 25 to 35% too narrow, by our tests."], "caution": "Some of these results are doubtful; see the notes after them.", "values": {"sites": {"Ba": {"Vzz_1e21_V_per_m2": 3.37, "asymmetry": 0.48, "isotope": "137Ba", "quadrupole_coupling_size_MHz": 19.2, "highest_NQR_line_MHz": 9.98}, "In": {"Vzz_1e21_V_per_m2": -8.12, "asymmetry": 0.86, "Vzz_axis": "at 36° to its shortest bond (to F)", "isotope": "115In", "quadrupole_coupling_size_MHz": 152, "highest_NQR_line_MHz": 23.7}, "F1": {"Vzz_1e21_V_per_m2": 10.8, "asymmetry": 0.5}, "F2": {"Vzz_1e21_V_per_m2": 10.9, "asymmetry": 0.49}, "F3": {"Vzz_1e21_V_per_m2": 6.89, "asymmetry": 0.34}, "F4": {"Vzz_1e21_V_per_m2": 6.58, "asymmetry": 0.27}, "F5": {"Vzz_1e21_V_per_m2": 7.09, "asymmetry": 0.16}}}, "structure": {"cell": {"a": 4.684, "b": 5.471, "c": 15.554}, "sites": [["Ba", "4a", 0.251, 0.0036, 0.3264], ["In", "4a", 0.1946, 1.005, 0.5707], ["F", "4a", -0.0281, 0.175, 0.47], ["F", "4a", 0.0422, 0.1581, 0.9789], ["F", "4a", 0.2074, 0.5067, 0.865], ["F", "4a", 0.2469, 0.7568, 0.1788], ["F", "4a", 0.2272, 0.2481, 0.1698]], "relaxed_in": "r²SCAN", "starting_structure": "a guess, made by putting other elements into another crystal's structure, and relaxing or resizing it with learned potentials"}, "ground_state": {"method": "r²SCAN", "program": "dft", "energy_above_hull_meV_per_atom": 36, "magnetic_order": "none"}, "notes_on_the_results": {"notes": ["By Löwdin's projections, In's p orbital along the axis of Vzz holds 0.36 electrons, and the two across it 0.32 each on average. These counts move charge from anions to cations, so they compare only between sites with like neighbours, and to about 0.03 electron. In our tests an imbalance of under 0.2 electron followed the gradient poorly.", "Where the asymmetry is near 1, Vzz's sign and axis say little.", "The remaining notes are on the crystal's structure and ground state.", "The crystal's relaxation moved far from the starting structure.", "Another structure of this formula, one from the Materials Project in space group P2_1/c, lies 15 meV per atom below the crystal."]}, "run_times": {"this_property": ["r²SCAN single point with electric field gradients (28 atoms, 100 k-points): 10 s on 16 vCPUs (AMD EPYC).", "r²SCAN single point (28 atoms, 100 k-points): 22 s on 16 vCPUs (AMD EPYC).", "Together these used 8.5 vCPU-minutes."]}}